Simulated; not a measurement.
{"formula": "Y2Ni3AlGe4", "space_group": "P-4m2", "property": "plasma frequency and Fermi velocity", "method": {"name": "r²SCAN", "program": "The DFT code and BoltzTraP2 26.3.1", "known_error": "In our tests on 28 metals, its plasma frequencies missed the measured ones by 13% in the median and were mostly too high, most of all in the magnets Fe and FeSn, at 1.7 and 2.6 times the measured."}, "notes": ["BoltzTraP2 interpolated the bands from 315 irreducible k-points. The sums over the Fermi surface are at 300 K, without spin–orbit coupling. The plasma frequency is Drude's, unscreened. All electrons are taken to have one mean free path λ, which isn't calculated. Correlations that make electrons heavier are left out."], "structure": {"cell": {"a": 3.997, "c": 10.215}, "sites": [["Y", "2g", 0, 0.5, 0.2607], ["Ni", "1a", 0, 0, 0], ["Ni", "2g", 0, 0.5, 0.6239], ["Al", "1b", 0.5, 0.5, 0], ["Ge", "1c", 0.5, 0.5, 0.5], ["Ge", "1d", 0, 0, 0.5], ["Ge", "2g", 0, 0.5, 0.8512]], "relaxed_in": "r²SCAN", "starting_structure": "a calculated one from the Alexandria database"}, "values": {"plasma_frequency_eV": 4.38, "rms_fermi_velocity_1e5_m_per_s": 5.86, "resistivity_times_mean_free_path_1e-16_ohm_m2": 16.0, "lowest_plasma_frequency_eV": 2.85, "highest_plasma_frequency_eV": 4.98, "resistivity_times_mean_free_path_along_best_axis_1e-16_ohm_m2": 12.8, "resistivity_times_mean_free_path_along_worst_axis_1e-16_ohm_m2": 31.3}, "ground_state": {"method": "r²SCAN", "program": "dft", "energy_above_hull_meV_per_atom": 37, "magnetic_order": "none"}, "notes_on_the_results": {"notes": ["The plasma frequency is 4.98 eV in the ab plane and 2.85 along c, with a root mean square of 4.38. On their own k-mesh, these sums have 0.35 states per eV and atom at the Fermi level.", "The resistivity times λ is 12.8 × 10⁻¹⁶ Ω m² in the ab plane and 31.3 along c, with a harmonic mean of 16.0."]}, "run_times": {"this_property": ["r²SCAN single point with band energies (10 atoms, 294 k-points, bands at 56 k-points): 20 s on 4 vCPUs (AMD EPYC).", "r²SCAN single point with band energies, 4 runs (10 atoms, 294 k-points): from 10 s (bands at 140 k-points) to 24 s (bands at 320 k-points) on 16 vCPUs (AMD EPYC), summing to 72 s.", "BoltzTraP2, band interpolation and Boltzmann transport, 3 runs (10 atoms, 5 bands): from 4 s (56 irreducible k-points) to 5 s (315 irreducible k-points) on 4 vCPUs (AMD EPYC), summing to 13 s.", "Together these used 21 vCPU-minutes."]}}